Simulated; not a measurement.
{"material": "ZnO with Sn on 2.08% of the cation sites and compensating vacancies on 2.08% of the cation sites, stress-free", "series": ["ZnO with 1 X on cation sites and 1 cation vacancy, in a cell of 48 formula units, stress-free: the element X changes", "ZnO with n Sn on cation sites and n cation vacancies, in a cell of 48 formula units, stress-free: the number n changes"], "method": "Plane-wave PAW DFT in our DFT code, with static nuclei, in a neutral periodic cell of 48 formula units, Zn46SnO48. Structures were searched with the learned potential PET-MAD, which also proposed the steps, and relaxed on r²SCAN+rVV10's forces at the k-point (¼, ¼, ¼). Values in r²SCAN, PBEsol and LDA are each relaxed again in that functional, on its own lattice, and HSE06's are single points on the r²SCAN+rVV10 structures. Energies, gaps and charges are taken on four k-points that include Γ, after a search for lower electronic states, which also tries spin in the main method, and in the others if the gap is narrow. A gap is between the last filled and the first empty level there, a defect's included. The smooth cutoff is centred at 570 eV, or 510 eV in HSE06. The cell's size and c/a are free, and it keeps its hexagonal or cubic shape. The cations are in one fixed quasi-random arrangement. Coordinations are Hoppe's effective ones, with their weighted bond lengths. PET-MAD tried each compensating vacancy or guest anion on each site in turn, separately in each stress-free phase. The layered structure is the wurtzite's own cell, relaxed with each column's mean buckling held at zero, so it needn't be a minimum. Rock salt and zinc blende have a quasi-random arrangement of their own. Two cells' levels are lined up by the mean electrostatic potential at their O atoms. There is no vibrational, surface or interface energy.", "known_errors": ["The checks against measurements give mean differences, for r²SCAN+rVV10 unless another method is named. Our marks were set beforehand. A value's is in brackets, and changes between compositions or stresses have to be within 50% of their size, with 80% going the right way.", "The lattice constant a, against AlScN and GaScN films: 0.8% off on 13 values (mark 1%); the changes are 31% off; 9 of 9 go the right way. This met our marks.", "The ratio c/a, against AlScN, AlBN, GaScN and ZnMgO films: 0.9% off on 20 values (mark 1.5%); the changes are 33% off; 12 of 12 go the right way. This met our marks.", "The HSE06 gap, against AlScN, AlBN, AlYN and ZnMgO films: 12% off on 13 values (mark 10%); the changes are 39% off; 7 of 8 go the right way. This missed our marks.", "The dopant's share past which rock salt is lower than wurtzite, against where it first appears in films: 33% off on 4 values (mark 25%). This missed our marks. It's 49% against 35 to 40% in AlScN, 37% against 58% in ZnMgO, and 19% against 30% in AlCrN.", "Other dopants weren't checked, nor the effects of vacancies or strain.", "VASP's r²SCAN+rVV10 differs by 1% on 7 energies (of 339 meV per formula unit on average).", "In undoped crystals, on 33 energies (of 350 meV per formula unit on average), the differences from the RPA are 3% for r²SCAN+rVV10, 5% for r²SCAN, 9% for PBEsol, 6% for LDA and 4% for HSE06.", "A doped cell's stress-free phases are searched twice, the second time harder. So a lower form may remain.", "Another quasi-random arrangement of the dopants changed 36 energies between phases by 5% on average, and 27 meV per formula unit at most."], "energy_over_the_wurtzite_phase_meV_per_formula_unit": {"layered hexagonal (held flat)": {"r²SCAN+rVV10": 76.1, "r²SCAN": 86.8, "PBEsol": 91.2, "LDA": 92.1, "HSE06": 97.2, "methods_agree_on_the_sign": "yes"}, "rock salt": {"r²SCAN+rVV10": 108.7, "r²SCAN": 161.9, "PBEsol": 180.9, "LDA": 170.9, "HSE06": 217.6, "methods_agree_on_the_sign": "yes"}, "zinc blende": {"r²SCAN+rVV10": 27.1, "r²SCAN": 27.4, "PBEsol": 23.0, "LDA": 22.8, "HSE06": 32.5, "methods_agree_on_the_sign": "yes"}}, "lowest_of_these": {"r²SCAN+rVV10": "wurtzite", "r²SCAN": "wurtzite", "PBEsol": "wurtzite", "LDA": "wurtzite", "HSE06": "wurtzite"}, "changes": {"from": "ZnO, stress-free", "the layered hexagonal (held flat) phase's energy over the wurtzite phase's, in meV per formula unit": {"r²SCAN+rVV10": -31.5, "r²SCAN": -32.0, "PBEsol": -30.5, "LDA": -32.3, "HSE06": -34.0, "methods_agree_on_the_sign": "yes"}, "the rock salt phase's energy over the wurtzite phase's, in meV per formula unit": {"r²SCAN+rVV10": -43.0, "r²SCAN": -44.0, "PBEsol": -43.3, "LDA": -45.8, "HSE06": -45.8, "methods_agree_on_the_sign": "yes"}, "the zinc blende phase's energy over the wurtzite phase's, in meV per formula unit": {"r²SCAN+rVV10": 9.7, "r²SCAN": 9.4, "PBEsol": 9.0, "LDA": 9.6, "HSE06": 9.6, "methods_agree_on_the_sign": "yes"}, "the wurtzite phase's gap, in eV": {"r²SCAN+rVV10": -0.31, "r²SCAN": -0.34, "PBEsol": -0.31, "LDA": -0.33, "HSE06": -0.4, "methods_agree_on_the_sign": "yes"}, "the wurtzite phase's last filled and first empty levels, in eV": {"HSE06": [0.34, -0.06]}}, "phases": {"wurtzite": {"search": "PET-MAD relaxed 91 starts, of which 91 kept this phase, and r²SCAN+rVV10 refined 9.", "r²SCAN+rVV10": {"a_A": 3.239, "c_A": 5.18, "c_over_a": 1.6, "mean_u": 0.3865, "least_and_most_buckling_of_a_column_A": [0.05, 0.62], "volume_per_cation_site_A3": 23.53, "by_element": {"Zn": {"coordination": 4.0, "bond_A": 1.965, "bader_charge_e": 1.29}, "Sn": {"coordination": 4.9, "bond_A": 2.028, "bader_charge_e": 2.44}, "O": {"coordination": 3.9, "bond_A": 1.968, "bader_charge_e": -1.29}}}, "r²SCAN": {"a_A": 3.249, "c_A": 5.199}, "PBEsol": {"a_A": 3.242, "c_A": 5.204}, "LDA": {"a_A": 3.2, "c_A": 5.143}, "gap_eV": {"r²SCAN+rVV10": 0.9, "r²SCAN": 0.92, "PBEsol": 0.41, "LDA": 0.48, "HSE06": 2.17}, "lowest_sites_found": [{"what": "cation vacancy", "bonded_sites": ["O", "O", "O", "O"], "nearest_dopant_A": 5.2}]}, "layered hexagonal (held flat)": {"r²SCAN+rVV10": {"a_A": 3.411, "c_A": 4.474, "c_over_a": 1.312, "mean_u": 0.5, "least_and_most_buckling_of_a_column_A": [0.0, 0.0], "volume_per_cation_site_A3": 22.54, "by_element": {"Zn": {"coordination": 4.3, "bond_A": 2.017, "bader_charge_e": 1.31}, "Sn": {"coordination": 5.0, "bond_A": 2.005, "bader_charge_e": 2.47}, "O": {"coordination": 4.2, "bond_A": 2.017, "bader_charge_e": -1.31}}}, "r²SCAN": {"a_A": 3.417, "c_A": 4.501}, "PBEsol": {"a_A": 3.41, "c_A": 4.511}, "LDA": {"a_A": 3.37, "c_A": 4.449}, "gap_eV": {"r²SCAN+rVV10": 1.42, "r²SCAN": 1.47, "PBEsol": 0.92, "LDA": 1.03, "HSE06": 2.71}, "last_filled_and_first_empty_levels'_shifts_from_the_wurtzite_phase_eV": {"HSE06": [-0.47, 0.07]}}, "rock salt": {"search": "PET-MAD relaxed 91 starts, of which 91 kept this phase, and r²SCAN+rVV10 refined 8.", "r²SCAN+rVV10": {"a_A": 4.261, "volume_per_cation_site_A3": 19.34, "by_element": {"Zn": {"coordination": 5.9, "bond_A": 2.126, "bader_charge_e": 1.34}, "Sn": {"coordination": 6.0, "bond_A": 2.057, "bader_charge_e": 2.51}, "O": {"coordination": 5.8, "bond_A": 2.125, "bader_charge_e": -1.33}}}, "r²SCAN": {"a_A": 4.274}, "PBEsol": {"a_A": 4.271}, "LDA": {"a_A": 4.22}, "gap_eV": {"r²SCAN+rVV10": 1.49, "r²SCAN": 1.48, "PBEsol": 0.8, "LDA": 1.02, "HSE06": 2.71}, "last_filled_and_first_empty_levels'_shifts_from_the_wurtzite_phase_eV": {"HSE06": [-0.25, 0.29]}, "lowest_sites_found": [{"what": "cation vacancy", "bonded_sites": ["O", "O", "O", "O", "O", "O"], "nearest_dopant_A": 4.3}]}, "zinc blende": {"search": "PET-MAD relaxed 91 starts, of which 90 kept this phase, and r²SCAN+rVV10 refined 6.", "r²SCAN+rVV10": {"a_A": 4.549, "volume_per_cation_site_A3": 23.53, "by_element": {"Zn": {"coordination": 4.0, "bond_A": 1.964, "bader_charge_e": 1.28}, "Sn": {"coordination": 4.0, "bond_A": 1.969, "bader_charge_e": 2.36}, "O": {"coordination": 3.9, "bond_A": 1.965, "bader_charge_e": -1.28}}}, "r²SCAN": {"a_A": 4.563}, "PBEsol": {"a_A": 4.558}, "LDA": {"a_A": 4.501}, "gap_eV": {"r²SCAN+rVV10": 0.87, "r²SCAN": 0.91, "PBEsol": 0.4, "LDA": 0.47, "HSE06": 2.12}, "last_filled_and_first_empty_levels'_shifts_from_the_wurtzite_phase_eV": {"HSE06": [-0.12, -0.16]}, "lowest_sites_found": [{"what": "cation vacancy", "bonded_sites": ["O", "O", "O", "O"], "nearest_dopant_A": 3.2}]}}, "r²SCAN+rVV10_structure_of_the_wurtzite_phase": {"cell_A": [[9.716, 0.0, 0.0], [0.0, 11.219, 0.0], [0.0, 0.0, 10.361]], "fractional_positions": {"Zn": "0.0049 0.0006 0.9970; 0.1683 0.2472 0.9972; 0.9996 0.1672 0.2499; 0.1656 0.4176 0.2492; 0.9920 0.0013 0.5049; 0.1599 0.2569 0.5047; 0.9994 0.1669 0.7531; 0.1667 0.4161 0.7534; 0.9991 0.5003 0.0007; 0.1686 0.7519 0.9966; 0.9988 0.6663 0.2486; 0.1613 0.9131 0.2370; 0.9982 0.5002 0.5019; 0.1636 0.7413 0.5046; 0.0002 0.6674 0.7535; 0.1687 0.9174 0.7573; 0.4983 0.2472 0.9973; 0.3334 0.1730 0.2376; 0.5011 0.4177 0.2492; 0.5066 0.2569 0.5047; 0.3335 0.1649 0.7572; 0.5001 0.4161 0.7533; 0.3333 0.4969 0.0005; 0.4978 0.7520 0.9966; 0.3334 0.6651 0.2491; 0.5055 0.9131 0.2371; 0.3333 0.5003 0.5013; 0.5029 0.7413 0.5046; 0.3334 0.6653 0.7532; 0.4982 0.9174 0.7574; 0.6616 0.0006 0.9971; 0.8333 0.2509 0.0022; 0.6671 0.1672 0.2500; 0.8334 0.4169 0.2511; 0.6746 0.0013 0.5049; 0.8333 0.2495 0.5010; 0.6675 0.1669 0.7531; 0.8334 0.4171 0.7516; 0.6674 0.5003 0.0007; 0.8332 0.7523 0.9990; 0.6679 0.6663 0.2486; 0.8334 0.9171 0.2470; 0.6684 0.5002 0.5019; 0.8333 0.7497 0.5020; 0.6666 0.6675 0.7535; 0.8334 0.9170 0.7555", "Sn": "0.3333 0.0002 0.4723", "O": "0.9997 0.0015 0.1910; 0.1648 0.2509 0.1911; 0.0011 0.1658 0.4414; 0.1660 0.4194 0.4404; 0.0004 0.0004 0.6923; 0.1663 0.2492 0.6920; 0.9979 0.1683 0.9423; 0.1646 0.4174 0.9426; 0.9991 0.4999 0.1919; 0.1670 0.7477 0.1906; 0.9978 0.6657 0.4398; 0.1577 0.9114 0.4448; 0.0005 0.5005 0.6917; 0.1678 0.7498 0.6921; 0.9986 0.6658 0.9427; 0.1594 0.9122 0.9395; 0.3334 0.0003 0.2643; 0.5019 0.2509 0.1911; 0.3333 0.1765 0.4450; 0.5006 0.4194 0.4404; 0.3334 0.0001 0.6699; 0.5005 0.2492 0.6920; 0.3333 0.1752 0.9393; 0.5019 0.4174 0.9426; 0.3334 0.4987 0.1920; 0.4997 0.7478 0.1906; 0.3333 0.6677 0.4406; 0.5089 0.9114 0.4448; 0.3334 0.4989 0.6910; 0.4990 0.7498 0.6921; 0.3333 0.6629 0.9424; 0.5070 0.9123 0.9395; 0.6672 0.0016 0.1910; 0.8334 0.2505 0.1933; 0.6655 0.1659 0.4414; 0.8333 0.4155 0.4419; 0.6665 0.0004 0.6923; 0.8334 0.2504 0.6906; 0.6686 0.1683 0.9423; 0.8332 0.4165 0.9414; 0.6677 0.4999 0.1919; 0.8334 0.7507 0.1909; 0.6687 0.6656 0.4398; 0.8333 0.9153 0.4386; 0.6664 0.5005 0.6917; 0.8334 0.7508 0.6917; 0.6678 0.6658 0.9427; 0.8332 0.9191 0.9440"}}, "run_times": ["one phase's search with PET-MAD, and its r²SCAN+rVV10 relaxations in our DFT code, 6 runs (95 atoms): 287 to 576 s each on 8 vCPUs (AMD EPYC, AMD EPYC 9755).", "one route's r²SCAN+rVV10 relaxations and elastic bands in our DFT code, with starts and steps from PET-MAD (95 atoms): 682 s on 8 vCPUs (AMD EPYC 9755).", "r²SCAN+rVV10 single points in our DFT code, with a search for lower electronic states and Bader charges (95 atoms): 1,024 s on 8 vCPUs (AMD EPYC 9755).", "the phases, bands and saddle relaxed again in r²SCAN, in our DFT code, with steps from PET-MAD (95 atoms): 606 s on 8 vCPUs (AMD EPYC 9755).", "r²SCAN single points in our DFT code, with a search for lower electronic states (95 atoms): 144 s on 8 vCPUs (AMD EPYC 9755).", "the phases, bands and saddle relaxed again in PBEsol, in our DFT code, with steps from PET-MAD (95 atoms): 523 s on 8 vCPUs (AMD EPYC 9755).", "PBEsol single points in our DFT code, with a search for lower electronic states (95 atoms): 532 s on 8 vCPUs (AMD EPYC 9755).", "the phases, bands and saddle relaxed again in LDA, in our DFT code, with steps from PET-MAD (95 atoms): 443 s on 8 vCPUs (AMD EPYC 9755).", "LDA single points in our DFT code, with a search for lower electronic states (95 atoms): 372 s on 8 vCPUs (AMD EPYC 9755).", "HSE06 single points in our DFT code, with a search for lower electronic states (95 atoms): 73 s on one H100."]}